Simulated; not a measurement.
{"formula": "Pb3MnBr6Cl2", "space_group": "C2/m", "property": "effective masses", "method": {"name": "r²SCAN+U+rVV10 without spin–orbit coupling or phonons, as the bare bands' conductivity masses, averaged over each edge's carriers at 300 K", "program": "The DFT code and BoltzTraP2 26.3.1", "known_error": "We have no test on magnets, whose masses depend strongly on the functional and the U."}, "notes": ["A carrier's mass is the harmonic mean over directions.", "The distance to the next band is the least at one k-point, among the states within 0.1 eV of the edge.", "Spin–orbit coupling on its heavy atoms can change the masses markedly.", "The moments are held in their order, which a real crystal may have lost at 300 K. Another order, even of nearly the same energy, can halve or double a heavy mass.", "These masses can depend strongly on the U, and with the same U two codes differed by a quarter in one of our tests. Real carriers in such a crystal may hop as small polarons, which are left out.", "The remaining notes are on the crystal's structure and ground state.", "In our tests on five chlorides and bromides, the gap in r²SCAN with a U was up to 1.5 eV too narrow.", "With spin–orbit coupling a gap in r²SCAN+U+rVV10 is usually too narrow, so it needn't be nearer the real one than the gap without.", "r²SCAN+U+rVV10 can choose the wrong magnetic order, or give one to a crystal that really has none."], "structure": {"cell": {"a": 14.633, "b": 8.382, "c": 6.364, "beta": 92.36}, "sites": [["Pb", "2a", 0, 0, 0], ["Pb", "4f", 0.25, 0.25, 0.5], ["Mn", "2d", 0, 0.5, 0.5], ["Br", "4i", 0.3556, 0, 0.7498], ["Br", "8j", 0.0793, 0.2686, 0.7456], ["Cl", "4i", 0.173, 0, 0.2338]], "relaxed_in": "r²SCAN+U+rVV10 (U = 1.7 eV on Mn)", "starting_structure": "a calculated one from the Alexandria database"}, "values": {"electron_mass_mₑ": 0.57, "electron_masses_by_direction_mₑ": {"along [101]": 0.37, "along b": 0.55, "at 22° from c": 1.4}, "electron_density_of_states_mass_mₑ": 0.62, "effective_density_of_conduction_states_at_300_K_per_cm3": 1.2e+19, "distance_to_the_next_conduction_band_of_its_spin_eV": 0.05, "hole_mass_mₑ": 2.0, "hole_masses_by_direction_mₑ": {"at 16° from a": 1.2, "along b": 1.9, "at 16° from the normal to the ab plane": 5.6}, "hole_density_of_states_mass_mₑ": 3.7, "effective_density_of_valence_states_at_300_K_per_cm3": 1.8e+20, "distance_to_the_next_valence_band_of_its_spin_eV": 0.0}, "ground_state": {"method": "r²SCAN+U+rVV10", "program": "dft", "energy_above_hull_meV_per_atom": 69, "magnetic_order": "antiferromagnetic"}, "notes_on_the_results": {"notes": ["The magnetic cell is twice as large as the crystal's primitive cell. That folds the bands, so the next band can be the same one, brought from another wavevector."]}, "run_times": {"this_property": ["r²SCAN+U+rVV10 single point with band energies, 7 runs (24 atoms, 72 k-points, spin-polarised): from 17 s (bands at 24 k-points) to 3.8 min (bands at 320 k-points) on 16 vCPUs, summing to 11 min.", "BoltzTraP2, band interpolation and Boltzmann transport (24 atoms, 20 bands, 515 irreducible k-points): 15 s on 4 vCPUs (Intel Xeon).", "Together these used 3.1 vCPU-hours."]}}